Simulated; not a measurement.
{"formula": "KCdVCl6", "space_group": "Cc", "property": "altermagnetism and spin splitting", "method": {"name": "r²SCAN+U+rVV10 (U = 1 eV on V)", "program": "dft", "known_error": "Its classing of a given order agreed with a second analysis for all 137 antiferromagnets in our tests, so it is as sure as the calculated order and structure."}, "notes": ["These values belong to the calculated collinear order, which may well not be the real one, and another order would have others.", "The remaining notes are on the crystal's structure and ground state.", "In our tests on five chlorides and bromides, the gap in r²SCAN with a U was up to 1.5 eV too narrow.", "r²SCAN+U+rVV10 can choose the wrong magnetic order, or give one to a crystal that really has none.", "With a U, an order of the d orbitals can distort a crystal far more than it really does."], "structure": {"cell": {"a": 6.564, "b": 11.344, "c": 13.128, "beta": 90.16}, "sites": [["K", "4a", 0, 0.0021, 0], ["Cd", "4a", 0.0001, 0.3328, 0.25], ["V", "4a", 0.0009, 0.3338, 0.75], ["Cl", "4a", 0.1278, 0.4859, 0.642], ["Cl", "4a", 0.1641, 0.1891, 0.6441], ["Cl", "4a", 0.2074, 0.1829, 0.1406], ["Cl", "4a", 0.2937, 0.3223, 0.8576], ["Cl", "4a", 0.3298, 0.3041, 0.3595], ["Cl", "4a", 0.3675, 0.0117, 0.3563]], "relaxed_in": "r²SCAN+U+rVV10 (U = 1 eV on V)", "starting_structure": "a calculated one from the Alexandria database"}, "values": {"is_altermagnet": false, "largest_spin_moment_within_a_sphere_μB": 1.75, "best_other_order_less_best_altermagnet_meV_per_magnetic_atom": -0.6}, "ground_state": {"method": "r²SCAN+U+rVV10", "program": "dft", "energy_above_hull_meV_per_atom": 21, "magnetic_order": "antiferromagnetic"}, "notes_on_the_results": {"notes": ["In the calculated order, spins are opposed in 2/3 of the V–V pairs at 6.56 Å and in 1/4 at 7.57 Å. The real crystal's pattern can be another.", "It isn't an altermagnet, since a translation takes one spin's atoms to the other's, which makes the two spins' bands the same at every k-point. Of the orders that were searched, the best altermagnet lies 0.6 meV per V higher. That compares the best order of each sort on the structure and k-points of the search's rougher runs, and so leaves out what each gains by relaxing.", "The remaining notes are on the crystal's structure and ground state.", "The crystal's relaxation began in space group P-31c with 18 atoms in the primitive cell, and didn't keep that symmetry."]}}